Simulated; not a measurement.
{"formula": "Si", "crystal": "Si", "space_group": "Fd-3m", "property": "how much a point defect lowers the lattice thermal conductivity", "of": {"defect": "Cu on Si's site", "site": "8a (0.125, 0.125, 0.125)", "charge": 0, "unpaired_electrons": 1, "masses_amu": {"Cu": 63.5, "Si": 28.1}, "1e20_per_cm3_as_percent_of_the_atoms": 0.2}, "method": {"programs": "VASP 6.6.1, with our own scripts for the relaxations and force constants", "steps": ["The defect's spin and starting structure were taken from a separate search of ours in VASP, among several structures. ", "The aim was to relax it in r²SCAN in supercells of 64 and 216 sites, and in HSE06 and PBEsol in 64, and to take its force constants from moving the nearby atoms by ±0.02 Å, for its scattering of phonons. The runs have a cutoff of 420 eV and one k-point, away from Γ, but for r²SCAN's relaxation in the small supercell, which has 4 symmetric ones."], "sites_in_the_supercells": {"small": 64, "large": 216}}, "no_result": "Relaxed in r²SCAN, in the small supercell with 4 symmetric k-points, its highest filled level lies only 0.06 eV below the lowest empty one of that spin. Its vibrations would then mix those levels, which force constants don't describe.", "structure": {"host": {"sites_in_r²SCAN": [["Si", "8a", 0.125, 0.125, 0.125]], "origin_choice": 2, "starting_structure": "a measured one from the Crystallography Open Database"}}, "run_times": ["r²SCAN relaxation in VASP (64 atoms): 1,298 s on 32 vCPUs (AMD EPYC)."]}